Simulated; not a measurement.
{"formula": "Ba2GaBiO", "space_group": "P2_1/m", "property": "orbital make-up of the electronic states", "method": {"name": "r²SCAN+rVV10, with Löwdin's projections of the states", "program": "our DFT code", "known_error": "In our tests on 61 crystals, our DFT code and VASP agreed within 0.05 eV on a centre and 1 point on a share nine times in ten, but another choice of orbitals often changes a share by 10 to 60% of itself, and typically moves a centre by 0.1 eV, or by 0.3 for an early metal's d and 0.7 for a metal's p."}, "notes": ["Our DFT code projects the states on free atoms' orbitals, made orthogonal by Löwdin's method, and our own script averages over energy, so counts and shares are approximate.", "A shell's centre is the mean energy of the middle 80% of its filled states, over all its element's atoms, and its marks are the means around their 10% and 90% points. Its count includes its share of the bonds, so a formally empty shell has one too.", "What a shell has below the lowest energy that is counted, as in the 2s bands of N, O and F, is left out, so its count can be short.", "Energies are from the valence-band top, and states are counted down to −12 eV, or −17 for Ba 5p, Ga 4s and Bi 6s. A shell may have gaps between its marks, so its centre is a mean and needn't be a level. Weight in a distant band can pull a mark far out, and the centre too.", "The shares of the highest filled and the lowest empty state are means over any states that are degenerate with them. Those within 0.3 eV can differ, since a flatter band nearby can outweigh that state.", "The rest of the states lies in shells that aren't named, such as most elements' outer s, or in no orbital, as between the atoms. Most metals' empty p shells aren't projected on, so their neighbours' counts and shares take in part of that weight.", "The empty d shell of Ba is projected on for the shares, and not for the counts.", "The d shell of Ba is wide enough to take in part of the neighbours' states, so its weight in the filled states can be too high.", "These states are calculated without spin–orbit coupling, which would split Ba 5p and Bi 6p.", "The remaining notes are on the crystal's structure and ground state.", "Without spin–orbit coupling, the gap in r²SCAN+rVV10 of a compound of Pb, Bi or Po can be far wider than the real one, as it is in PbTe and Bi₂Te₃."], "structure": {"cell": {"a": 6.906, "b": 4.588, "c": 10.061, "beta": 104.83}, "sites": [["Ba", "2e", 0.1881, 0.25, 0.4097], ["Ba", "2e", 0.7008, 0.25, 0.9079], ["Ga", "2e", 0.646, 0.25, 0.3264], ["Bi", "2e", 0.1723, 0.25, 0.7903], ["O", "2e", 0.3727, 0.25, 0.2243]], "relaxed_in": "r²SCAN+rVV10", "starting_structure": "a calculated one from the Alexandria database"}, "values": {"filled_shells": {"Ba 5p": {"electrons_per_atom": 5.9, "centre_eV": -13.74, "lower_mark_eV": -14.1, "upper_mark_eV": -13.1}, "Ga 4s": {"electrons_per_atom": 1.4, "centre_eV": -5.27, "lower_mark_eV": -7.5, "upper_mark_eV": -1.2}, "Ga 4p": {"electrons_per_atom": 1.8, "centre_eV": -2.46, "lower_mark_eV": -6.5, "upper_mark_eV": -0.7}, "Bi 6s": {"electrons_per_atom": 1.7, "centre_eV": -10.47, "lower_mark_eV": -11.1, "upper_mark_eV": -8.8}, "Bi 6p": {"electrons_per_atom": 4.2, "centre_eV": -1.79, "lower_mark_eV": -3.9, "upper_mark_eV": -0.8}, "O 2p": {"electrons_per_atom": 5.1, "centre_eV": -4.0, "lower_mark_eV": -6.0, "upper_mark_eV": -2.8}}, "shares_within_0.3_eV_of_the_valence_band_top_percent": {"Bi 6p": 44, "Ba 5d": 18, "Ga 4p": 14, "Ga 4s": 10, "O 2p": 5, "Bi 6s": 1, "the rest": 8}, "shares_within_0.3_eV_of_the_conduction_band_bottom_percent": {"Ba 5d": 37, "Ga 4p": 26, "Bi 6p": 10, "Bi 6s": 6, "Ga 4s": 5, "O 2p": 3, "the rest": 13}, "shares_of_the_highest_filled_state_percent": {"Bi 6p": 47, "Ga 4s": 14, "Ga 4p": 13, "Ba 5d": 12, "O 2p": 7, "the rest": 7}, "shares_of_the_lowest_empty_state_percent": {"Ba 5d": 36, "Ga 4p": 29, "Bi 6s": 8, "Bi 6p": 5, "Ga 4s": 3, "O 2p": 3, "the rest": 16}}, "ground_state": {"method": "r²SCAN+rVV10", "program": "our DFT code", "energy_above_hull_meV_per_atom": 68, "magnetic_order": "none"}, "notes_on_the_results": {"notes": ["The highest energy at which Ba 5p holds most of the states is −13.14 eV, and the next band begins 2.30 eV above that."]}, "run_times": {"this_property": ["Our DFT code, r²SCAN+rVV10 single point with density of states, 2 runs (10 atoms, 105 k-points, 648-point k-mesh for the density of states): 29 to 30 s each on 16 vCPUs (AMD EPYC).", "Of these, the runs added for the analysis of the shells (methods run: r²SCAN+rVV10) used 7.7 vCPU-minutes.", "Of these, the runs added for the analysis of the band edges (methods run: r²SCAN+rVV10) used 8.0 vCPU-minutes.", "A calculation may also rest on runs that weren't added for it."]}}